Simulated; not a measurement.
{"formula": "Zr2Fe3Ni", "space_group": "P6_3/mmc", "property": "optical response and colour of a metal", "method": {"name": "r²SCAN", "program": "dft", "known_error": "In our tests on 21 metals, its reflectance near 633 nm missed the measured one by 4 percentage points in the median, but by 19 to 28 in copper, TiN and AuAl₂, and in an earlier test by 38 in VN."}, "notes": ["The spectrum is that of independent particles, without local fields or spin–orbit coupling. The free electrons' damping isn't calculated, but taken as 0.1 eV. The transitions between bands are smeared by 0.1 eV, and their lifetimes, which would smooth peaks and dips, are left out.", "A reflectance is a flat surface's at normal incidence, and the colour is that of its mirror reflection in daylight. They and ε are means over polarisations. The film is free-standing and has that mean ε, and the sunlight is AM1.5G. The sphere is far smaller than the wavelength, and a value for a range is a mean over photon energy.", "These are the figures of the magnetic order that is given, and can change much with that order. The plasma energy and colour can be far off if the moments are false.", "The lowest plasmon is taken as the first energy at which ε₁ rises through zero with an ε₂ under 2, or under 5 if that zero is sharp. The strongest peak of energy loss can lie far higher. Over 8 eV ε₁ often grazes zero, so the plasmon can be many eV wide, and another zero could have counted. Its energy hasn't been tested against measurement.", "The remaining notes are on the crystal's structure and ground state.", "r²SCAN puts the magnetic metals Cr, Fe and Co too low in energy beside many of their compounds, so one that has been made can seem unstable, most of all where that element is among its competing phases.", "r²SCAN can give a metal moments that are too large, or that the real one lacks, and can choose the wrong order."], "caution": "The crystal's structure or ground state is in some doubt; see the notes after the results.", "values": {"unscreened_plasma_energy_of_free_electrons_eV": 1.65, "least_unscreened_plasma_energy_over_polarisations_eV": 1.55, "polarisation_of_plasmon_and_onset": "along c", "lowest_plasmon_eV": 16.63, "interband_onset_eV": null, "reflectance_percent": {"450 nm": 60, "550 nm": 60, "633 nm": 62, "650 nm": 62}, "permittivity_at_633_nm": {"ε1": -3.3, "ε2": 29}, "interband_ε2": {"0.5 eV": 81, "0.75 eV": 58, "1 eV": 66, "1.25 eV": 51, "1.5 eV": 39, "2 eV": 29, "3 eV": 18, "5 eV": 9.4}, "plasmonic_quality_−ε1/ε2_at_633_nm": 0.11, "colour_CIELAB": {"L*": 82, "a*": 2, "b*": 0, "C*": 2}, "sunlight_absorbed_by_an_opaque_piece_percent": 37, "daylight_through_a_10_nm_film_percent": 16, "width_of_hyperbolic_range_eV": 0.0, "absorption_of_a_small_sphere_in_water_um2_per_um3": {"400 to 700 nm": 12, "700 to 1350 nm": 3.2}, "mean_interband_ε2_from_800_to_2500_nm": 58}, "structure": {"cell": {"a": 4.948, "c": 8.241}, "sites": [["Zr", "4f", "1/3", "2/3", 0.0628], ["Fe", "6h", 0.831, 0.662, 0.25], ["Ni", "2a", 0, 0, 0]], "relaxed_in": "r²SCAN", "starting_structure": "a calculated one from the Alexandria database"}, "ground_state": {"method": "r²SCAN", "program": "dft", "energy_above_hull_meV_per_atom": 61, "magnetic_order": "antiferromagnetic", "kind_of_order_is_decided_in_this_method": false}, "notes_on_the_results": {"notes": ["The free electrons' plasma energy is 1.65 eV (1.6 across c and 1.8 along c). The plasmon is given for light polarised along c, where the crystal conducts best. That polarisation's ε₁ first rises through zero at 0.13 eV, but with an ε₂ of 181 that is too damped to count as a plasmon. The lowest zero that is sharp, or has little loss, is the plasmon at 16.63 eV.", "For light polarised along c, the ε₂ of the transitions between bands is already over 1 at 0.3 eV, the lowest energy that is looked at, so no onset is given. A clear window, in which it stays under 1 just above the plasmon, is looked for only where the plasmon lies under 5 eV.", "At 633 nm, by axis, ε is −5.7 + 29i across c and 1.6 + 30i along c. Depending on the polarisation, it reflects 63% across c and 59% along c, a contrast of 4 points.", "The absorption of a small sphere of it in water has no strong, clear peak between 0.5 and 5 eV, but rises to 56 μm² per μm³ by 5 eV. The sphere's plasmon needs ε₁ near −3.5 and a small ε₂.", "From 1.26 eV to 1.62 eV, ε₁ is negative for one polarisation and positive for another, and that is the widest of several such stretches. But to count as hyperbolic it has to be larger in size than ε₂ in both, and no such range is 0.05 eV wide. Within that stretch it comes nearest at 1.40 eV, where ε is −7.1 + 43i across c and 10 + 34i along c.", "The remaining notes are on the crystal's structure and ground state.", "The magnetic order is undecided, since the lowest states are too close to rank with confidence."]}, "run_times": {"this_property": ["r²SCAN single point with independent-particle optics (12 atoms, 600 k-points, 205 bands, k·p interpolation between the k-points, spin-polarised): 3.2 min on 16 vCPUs (Intel Xeon)."]}}